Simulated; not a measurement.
{"formula": "CaN2Cl2", "space_group": "C2/m", "property": "Bader charges", "method": {"name": "r²SCAN+rVV10, with Bader's analysis of the density", "program": "our DFT code", "known_error": "In our tests on over 100 crystals, our DFT code's and VASP's mean charges of an element differed by 0.01 e in the median, and by about 0.3 e at most, in perchlorates, where our DFT code's match a calculation with all the electrons."}, "notes": ["A Bader charge is not an oxidation state: in a salt it's usually smaller, and in an alloy it also counts how the atoms share the space.", "Our own script averages the atoms' charges, and gives any maximum of the density on a bond between two like atoms of a non-metal or metalloid to those atoms.", "The remaining notes are on the crystal's structure and ground state.", "The gap in r²SCAN+rVV10 is typically 20 to 30% too narrow, by our tests."], "values": {"mean_charges_e": {"Ca": 1.6, "N": -0.01, "Cl": -0.79}, "mean_basin_volumes_Å3": {"Ca": 13.2, "N": 19.4, "Cl": 34.6}}, "structure": {"cell": {"a": 7.052, "b": 4.072, "c": 8.972, "beta": 99.62}, "sites": [["Ca", "2a", 0, 0, 0], ["N", "4i", 0.0537, 0, 0.4626], ["Cl", "4i", 0.3669, 0, 0.1586]], "relaxed_in": "r²SCAN+rVV10", "starting_structure": "a calculated one from the Alexandria database"}, "ground_state": {"method": "r²SCAN+rVV10", "program": "our DFT code", "energy_above_hull_meV_per_atom": 24, "magnetic_order": "none"}, "notes_on_the_results": {"notes": ["The basins leave out 5% of the cell, where the density is under 0.001 electrons per bohr³."]}, "run_times": {"this_property": ["Our DFT code, r²SCAN+rVV10 single point with Bader charges (5 atoms, 288 k-points): 13 s on 4 vCPUs (Intel Xeon)."]}}